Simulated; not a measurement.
{"formula": "NaHgInCl6", "space_group": "P-31c", "property": "Bader charges", "method": {"name": "r²SCAN+rVV10, with Bader's analysis of the density", "program": "our DFT code", "known_error": "In our tests on over 100 crystals, our DFT code's and VASP's mean charges of an element differed by 0.01 e in the median, and by about 0.3 e at most, in perchlorates, where our DFT code's match a calculation with all the electrons."}, "notes": ["A Bader charge is not an oxidation state: in a salt it's usually smaller, and in an alloy it also counts how the atoms share the space.", "Our own script averages the atoms' charges, and gives any maximum of the density on a bond between two like atoms of a non-metal or metalloid to those atoms.", "The values leave out spin–orbit coupling.", "The remaining notes are on the crystal's structure and ground state.", "The gap of a halide in r²SCAN+rVV10 is typically 25 to 35% too narrow, by our tests."], "values": {"mean_charges_e": {"Na": 0.89, "Hg": 0.98, "In": 1.76, "Cl": -0.6}, "mean_basin_volumes_Å3": {"Na": 9.4, "Hg": 19.6, "In": 13.5, "Cl": 30.8}}, "structure": {"cell": {"a": 6.626, "c": 12.016}, "sites": [["Na", "2b", 0, 0, 0], ["Hg", "2c", "1/3", "2/3", 0.25], ["In", "2d", "2/3", "1/3", 0.25], ["Cl", "12i", 0.0167, 0.3603, 0.6285]], "relaxed_in": "r²SCAN+rVV10", "starting_structure": "a calculated one from the Alexandria database"}, "ground_state": {"method": "r²SCAN+rVV10", "program": "our DFT code", "energy_above_hull_meV_per_atom": 10, "magnetic_order": "none"}, "run_times": {"this_property": ["Our DFT code, r²SCAN+rVV10 single point with Bader charges (18 atoms, 108 k-points): 12 s on 16 vCPUs (Intel Xeon)."]}}